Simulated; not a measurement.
{"formula": "Hg3Se2Cl2", "space_group": "I2_13", "property": "band gap under pressure", "method": {"name": "r²SCAN+rVV10, from cells of slightly less and more volume with the shape and atoms relaxed, at 0 K", "program": "dft", "known_error": "In our tests of r²SCAN on nine mostly stiff crystals without moments, the gap's dE/d ln V was on average 1.0 eV from the measured one and its dE/dP 7 meV per GPa, though a soft crystal's error per GPa can be many times that."}, "notes": ["The slopes leave out spin–orbit coupling, which can change them.", "The remaining notes are on the crystal's structure and ground state.", "The gap in r²SCAN+rVV10 is typically 20 to 30% too narrow, by our tests."], "caution": "Some of these results are doubtful; see the notes after them.", "values": {"gap_slope_with_pressure_meV_per_GPa": -20.5, "gap_slope_with_log_volume_eV": 0.57, "least_direct_gap_slope_with_log_volume_eV": -0.34, "hydrostatic_bulk_modulus_GPa": 27.7}, "structure": {"cell": {"a": 9.058}, "sites": [["Hg", "12b", 0.3084, 0, 0.25], ["Se", "8a", 0.2768, 0.2768, 0.2768], ["Cl", "8a", 0.0189, 0.0189, 0.0189]], "relaxed_in": "r²SCAN+rVV10", "starting_structure": "a measured one from the Crystallography Open Database"}, "ground_state": {"method": "r²SCAN+rVV10", "program": "dft", "energy_above_hull_meV_per_atom": 0, "band_gap_eV": 2.22, "band_gap_with_spin_orbit_eV": 2.2, "magnetic_order": "none"}, "notes_on_the_results": {"notes": ["With 2% less and more volume (steps of 0.02 in ln V), and the shape and atoms relaxed, the pressure changes by +0.58 and −0.53 GPa, which is a bulk modulus of 27.7 GPa.", "The r²SCAN+rVV10 gap changes by −14 meV when squeezed and by +8 meV when stretched, so dE/d ln V is 0.57 eV and dE/dP is −20.5 meV per GPa. The two sides differ, so that slope is rough.", "The least direct gap changes by +5 meV when squeezed and by −8 meV when stretched, so its dE/d ln V is −0.34 eV and its dE/dP is 12.3 meV per GPa.", "A slope of under 1 eV in the volume is within the method's error, so even its sign is unsure."]}, "run_times": {"this_property": ["r²SCAN+rVV10 relaxation in a fixed cell, 3 runs (14 atoms, 5×5×5 k-mesh): from 11 s (1 step) to 25 s (5 steps) on 16 vCPUs (AMD EPYC), summing to 56 s.", "r²SCAN+rVV10 single point with band energies, 3 runs (14 atoms, 3×3×3 k-mesh, bands at 9 k-points): 14 to 27 s each on 4 vCPUs, summing to 56 s.", "Together these used 19 vCPU-minutes."]}}